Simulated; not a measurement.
{"formula": "NbCoGa2", "space_group": "P4/mmm", "property": "relaxed structure and formation energy", "method": {"name": "r²SCAN", "program": "dft", "known_error": "On magnetic metals in our tests, it missed measured formation enthalpies by 0.08 eV per atom and volumes by 2% on average. Its competing phases and elements may have used any of our builds. Put on one zero, their energies agreed within 0.13 meV per atom in nine of ten, but about one magnetic run in fifty ended in another state."}, "notes": ["A learned potential took the relaxation's first steps, and DFT finished it. No distortion of lower symmetry was looked for, except any that an order of spins or orbitals brings, so the crystal may be unstable against one.", "The hull is built from a list of measured and predicted phases of these elements, in the same method. Most of those were relaxed by a learned potential and then loosely by DFT, which in a few left the potential's cell as it was.", "In our tests the cohesive energies of 22 transition metals missed by 0.4 eV per atom on average, and a compound carries its elements' errors in proportion.", "The states at the Fermi level are averaged over about 0.1 eV.", "The formation energy is relative to bcc Nb, ferromagnetic fcc Co (lower in r²SCAN than its usual form) and α-Ga.", "Our list of phases has no other structure of this formula, so none was compared.", "r²SCAN puts the magnetic metals Cr, Fe and Co too low in energy beside many of their compounds, so one that has been made can seem unstable, most of all where that element is among its competing phases. In our tests, the formation energies of CoSb, Co₂P, Zr₂Co, HfCo₂, FeGe, FeSi and Cr₃Si lay about 0.1 to 0.2 eV per atom above measured ones, but those of Pt's alloys with Cr or Fe (CrPt₃, FePt, FePt₃ and Fe₃Pt) lay about as far below.", "r²SCAN can give a metal moments that are too large, or that the real one lacks, and can choose the wrong order."], "structure": {"cell": {"a": 2.888, "c": 6.697}, "sites": [["Nb", "1a", 0, 0, 0], ["Co", "1b", 0, 0, 0.5], ["Ga", "2h", 0.5, 0.5, 0.2931]], "relaxed_in": "r²SCAN", "before_relaxation": {"source": "a calculated one from the Alexandria database", "space_group": "P4/mmm", "cell": {"a": 2.912, "c": 6.743}, "sites": [["Nb", "1a", 0, 0, 0], ["Co", "1b", 0, 0, 0.5], ["Ga", "2h", 0.5, 0.5, 0.2909]]}}, "values": {"formation_energy_eV_per_atom": -0.255, "energy_above_hull_meV_per_atom": 91, "cohesive_energy_eV_per_atom": 4.46, "band_gap_eV": 0.0, "states_at_fermi_level_per_eV_per_atom": 0.32, "unenhanced_sommerfeld_coefficient_mJ_per_K2_per_mol_of_atoms": 0.75, "density_g_per_cm3": 8.66, "volume_Å3_per_atom": 13.97, "magnetic_order": "antiferromagnetic", "kind_of_order_is_decided_in_this_method": true, "net_moment_μB_per_formula_unit": 0.0, "dimensions_of_bonding": 3, "is_polar": false, "nearest_neighbours_Å": {"Co–Ga": 2.47, "Nb–Ga": 2.83}, "neighbours": {"Nb": "8 Ga at 2.83 Å and 4 Nb at 2.89 Å [cuboctahedron]", "Co": "8 Ga at 2.47 Å and 4 Co at 2.89 Å [distorted cuboctahedron]", "Ga": "4 Co at 2.47 Å, 5 Ga (1 at 2.77 and 4 at 2.89 Å) and 4 Nb at 2.83 Å"}, "shortest_distances_of_other_pairs_Å": {"Nb–Co": 3.35}, "lowest_mixture_of_other_formulas": [{"formula": "NbGa3", "space_group": "I4/mmm", "share_of_atoms": 0.5, "formation_energy_eV_per_atom": -0.348, "structure_is_from": "the Materials Project"}, {"formula": "Co2NbGa", "space_group": "Fm-3m", "share_of_atoms": 0.5, "formation_energy_eV_per_atom": -0.344, "structure_is_from": "the Materials Project"}], "energy_above_that_mixture_meV_per_atom": 91}, "run_times": {"relaxation_and_ground_state": ["The learned potential PET-OMat, first guess at the structure, which DFT may not use (4 atoms): 7 s on 4 vCPUs (AMD EPYC).", "r²SCAN single point, 9 runs: from 7 s (4 atoms, 192 k-points, spin-polarised) to 27 s (8 atoms, 384 k-points, spin-polarised, light settings) on 4 vCPUs (Intel Xeon), summing to 2.3 min.", "r²SCAN single point, 2 runs (spin-polarised): 22 s (16 atoms, 192 k-points, light settings) and 31 s (8 atoms, 1,944 k-points) on 16 vCPUs (Intel Xeon).", "r²SCAN relaxation (4 atoms, 648 k-points, spin-polarised, 6 steps): 21 s on 4 vCPUs (Intel Xeon).", "r²SCAN relaxation, 3 runs (spin-polarised): from 8 s (4 atoms, 3,584 k-points, 5 steps) to 32 s (8 atoms, 1,944 k-points, 4 steps) on 16 vCPUs, summing to 48 s.", "r²SCAN single point (8 atoms, 400 k-points, spin-polarised, light settings): 23 s on 4 vCPUs (Intel Xeon).", "r²SCAN single point with band energies (8 atoms, 1,944 k-points, bands at 213 k-points, spin-polarised): 30 s on 16 vCPUs (Intel Xeon).", "Together these used 47 vCPU-minutes."]}}